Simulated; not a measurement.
{"property": "cleavage", "host": "Bi", "host_structure": "A7", "plane": "(1 0 -1 1)", "series": ["The cleavage of A7 Bi", "The cleavage of A7 crystals on (1 0 -1 1)"], "definition": "The work of separation is the energy to part the crystal at a cut, per unit area, and so is the sum of the two new faces' energies. The rigid one moves the two sides apart with no atom relaxed, and the traction is its slope with the opening. The cut is the one with the lowest relaxed work that was found in the plane's own cell, and the lowest work also counts any wider cell that was searched. Griffith's toughness is the stress intensity at which a sharp mode-I crack on this plane releases the lowest work, by anisotropic elasticity in plane strain. It is given as a range over the directions of the crack's front. It leaves out lattice trapping and plastic flow, so a ductile metal's real toughness is far higher. The z axis is the plane's normal, so a slab's upper face is (1 0 -1 1).", "method": "r²SCAN in VASP 6.6.1 (a patched build), on 10 atoms that are 18.7 Å thick, in a cell of 4.53 × 4.90 Å at 62°, with about 12.5 Å of vacuum once they're apart. The learned potential PET-MAD ranked 2 cuts of the plane's own cell, and searched the lowest for other forms, in 64 relaxations from shakes and bursts of heat. It searched 2 doubled cells and the 2×2 one likewise, for reconstructions and stepped cuts, in 353 more. r²SCAN then relaxed the starts that are listed, and every value and structure here is DFT's. No atom was added or removed, and a reconstruction of a longer period would be missed. Proposed forms in which a layer peels off, or a whole dense plane of a clean face slides onto other sites, were left out, since in a metastable crystal they begin another phase. The slab's middle, with 2 of its atoms, was held as in the crystal. The rest was relaxed on 60 k-points, and the energy is on 147 k-points, with Methfessel–Paxton smearing of 0.16 eV and, where its faces differ, a dipole correction. A relaxation had that only if the slab has a gap and its two vacuum levels differ by over 1 eV. The closed cell has the same points in the plane, and its cut was opened by lengthening its third vector, with fewer points along that as it opens, which can move the curve's tail by up to 3% of the work. All values are from plane waves to 600 eV and the PAW dataset Bi_d_GW. Stresses were corrected for the basis's Pulay stress. The clean cells were run without spin. PBEsol, RPBE and r²SCAN+rVV10 repeated the key energies, and the traction at r²SCAN's peak, as single points on its structures, strained to their own lattices, but for r²SCAN+rVV10, which is on r²SCAN's. The other functionals had the starting moments of r²SCAN's magnetic states, and tried no others. Bader's charges are from critic2. Neighbours are listed out to 3.75 Å, or to 1.22 times the nearest one's distance if that is more, and gaps are those on the k-mesh. There is no spin–orbit coupling, zero-point motion or temperature.", "known_errors": "The main method missed its check against published measurements, most of them taken from abstracts or at second hand: Griffith's toughness was off by 64% (1.3 MPa√m) at the median of 12 measured planes of metallic crystals, and too low in 9, as plastic flow adds to the real one, and the order was right in 60% of the pairs whose measurements differ by over 30%. The plane of lowest toughness was one that is seen to cleave most readily in 36 of 47 crystals. In a sample of planes, a finer k-mesh or a thicker slab moved the work by under 1%, but by 3% where a face reconstructs deeply. Single points in a second code, our DFT code, on the same structures gave most works within 2%, and all within about 4%. With dispersion a slab still attracts its images: twice the vacuum raised such functionals' works by up to 0.013 J/m², which is 3% of a layered crystal's. A harder search of the wider cells was then added wherever a wider form competes, except in metallic elements, but such a plane may have a still lower one. The traction is that of the cut of the lowest rigid work, and on the learned potential another cut's peak is over 10% lower in 4% of planes.", "doubts": ["Some of these results are doubtful; see the notes after them."], "rigid_work_of_separation_J_per_m2": {"r2SCAN": 1.224, "PBEsol": 1.217, "RPBE": 0.902, "r2SCAN+rVV10": 1.489}, "relaxed_work_of_separation_J_per_m2": {"r2SCAN": 0.91, "PBEsol": 0.868, "RPBE": 0.651, "r2SCAN+rVV10": 1.23}, "relaxed_work_of_separation_in_a_wider_cell_J_per_m2": {"r2SCAN": 0.895, "RPBE": 0.542, "r2SCAN+rVV10": 1.196}, "agreement_on_the_lowest_work": "The methods span 0.654 J/m², or 75% of their mean size.", "peak_traction_GPa": {"r2SCAN": 6.81, "PBEsol": 7.14, "RPBE": 5.28, "r2SCAN+rVV10": 7.51}, "agreement_on_the_traction": "The methods span 2.23 GPa, or 33% of their mean size.", "opening_at_the_peak_r2SCAN_ang": 0.8, "Griffith_toughness_r2SCAN_MPa_sqrt_m": [0.177, 0.213], "stiffness_along_the_normal_r2SCAN_GPa": 58, "cut": {"bonds_broken_in_the_cell": "1 Bi–Bi of 3.07 Å, 2 Bi–Bi of 3.64 Å", "outermost_atoms": "1 Bi on both faces", "gap_between_its_atomic_planes_ang": 2.01, "bonds_broken_per_nm2": 15.2, "rigid_work_per_broken_bond_r2SCAN_eV": 0.5}, "perfect_crystal_r2SCAN": {"space_group": "R-3m (166)", "conventional_cell_to_which_the_indices_refer": {"a_ang": 4.531, "c_ang": 12.426, "gamma": 120.0}, "atoms": [{"element": "Bi", "neighbours_ang": "3 Bi at 3.071, 3 Bi at 3.642", "bader_charge_e": 0.0}]}, "rigid_opening_r2SCAN": {"columns": ["opening_ang", "energy_J_per_m2", "traction_GPa"], "rows": ["0 | 0.0 | 0.0", "0.15 | 0.021 | 2.69", "0.3 | 0.077 | 4.64", "0.45 | 0.156 | 5.89", "0.6 | 0.251 | 6.58", "0.8 | 0.385 | 6.81", "1.05 | 0.551 | 6.36", "1.4 | 0.753 | 5.11", "1.9 | 0.958 | 3.23", "2.6 | 1.117 | 1.46", "3.6 | 1.2 | 0.33", "apart | 1.224 | –"]}, "starts_on_the_coarser_mesh_r2SCAN": [{"start": "the rigid cut", "work_J_per_m2": 0.91, "ended": "as the one given"}, {"start": "the rigid cut", "cut": {"bonds_broken_in_the_cell": "2 Bi–Bi of 3.07 Å, 1 Bi–Bi of 3.64 Å", "outermost_atoms": "1 Bi on both faces", "gap_between_its_atomic_planes_ang": 1.73}, "work_J_per_m2": 1.28}, {"start": "a shake of the best", "work_J_per_m2": 0.91}, {"start": "the potential's lowest", "cells": 2, "cut": "another, which is stepped", "work_J_per_m2": 0.92}, {"start": "the potential's lowest", "cells": 4, "cut": "another, which is stepped", "work_J_per_m2": 0.9, "ended": "as the one given"}], "relaxed_slab_r2SCAN": {"work_function_eV": 4.36, "outermost_atoms_of_either_face": [{"element": "Bi", "depth_ang": 0.0, "moved_outwards_ang": 0.27, "moved_sideways_ang": 0.56, "neighbours_ang": "2 Bi at 3.064, 1 Bi at 3.298", "bader_charge_e": -0.02}, {"element": "Bi", "depth_ang": 1.51, "moved_outwards_ang": 0.49, "moved_sideways_ang": 0.29, "neighbours_ang": "2 Bi at 3.064, 1 Bi at 3.298, 1 Bi at 3.312", "bader_charge_e": 0.01}], "structure": {"cell_ang": [[4.531, 0.0, 0.0], [2.265, 4.343, 0.0], [0.0, 0.0, 29.2]], "atoms_ang": ["Bi 0.000 -8.544 5.981", "Bi 2.265 -1.266 7.487", "Bi 2.265 -7.693 9.908", "Bi 4.531 -0.337 11.464", "Bi 4.531 -6.744 13.733", "Bi 6.796 0.803 15.465", "Bi 6.796 -5.604 17.734", "Bi 9.062 1.752 19.290", "Bi 9.062 -4.674 21.711", "Bi 11.327 2.603 23.217"]}}, "slab_in_the_wider_cell_r2SCAN": {"cell": "9.06 × 9.80 Å at 62°", "sort": "a stepped cut, which shares the atoms otherwise between the sides", "work_function_eV": {"upper_face": 4.0, "lower_face": 4.06}, "outermost_atoms_of_the_upper_face": [{"element": "Bi", "depth_ang": 0.0, "neighbours_ang": "1 Bi at 3.019, 1 Bi at 3.056, 1 Bi at 3.100", "bader_charge_e": -0.02}, {"element": "Bi", "depth_ang": 0.53, "neighbours_ang": "1 Bi at 3.019, 1 Bi at 3.039, 1 Bi at 3.078, 1 Bi at 3.606", "bader_charge_e": -0.01}, {"element": "Bi", "depth_ang": 0.59, "neighbours_ang": "2 Bi at 3.040, 1 Bi at 3.069, 1 Bi at 3.584", "bader_charge_e": 0.0}, {"element": "Bi", "depth_ang": 1.41, "neighbours_ang": "2 Bi at 3.044, 1 Bi at 3.100, 1 Bi at 3.584, 1 Bi at 3.606", "bader_charge_e": 0.0}, {"element": "Bi", "depth_ang": 1.62, "neighbours_ang": "1 Bi at 3.031, 2 Bi at 3.067", "bader_charge_e": -0.02}], "outermost_atoms_of_the_lower_face": [{"element": "Bi", "depth_ang": 0.0, "neighbours_ang": "1 Bi at 3.051, 1 Bi at 3.085, 1 Bi at 3.098", "bader_charge_e": -0.02}, {"element": "Bi", "depth_ang": 0.19, "neighbours_ang": "1 Bi at 3.049, 2 Bi at 3.077", "bader_charge_e": -0.04}, {"element": "Bi", "depth_ang": 0.99, "neighbours_ang": "1 Bi at 3.056, 1 Bi at 3.080, 1 Bi at 3.119", "bader_charge_e": -0.02}, {"element": "Bi", "depth_ang": 1.49, "neighbours_ang": "1 Bi at 3.026, 1 Bi at 3.051, 1 Bi at 3.075", "bader_charge_e": -0.01}, {"element": "Bi", "depth_ang": 1.58, "neighbours_ang": "1 Bi at 3.049, 2 Bi at 3.080", "bader_charge_e": -0.01}], "structure": {"cell_ang": [[9.062, 0.0, 0.0], [4.531, 8.687, 0.0], [0.0, 0.0, 31.2]], "atoms_ang": ["Bi -0.028 -8.193 6.239", "Bi 4.716 -3.489 9.733", "Bi 4.713 -8.033 6.424", "Bi 9.085 -3.340 9.821", "Bi 2.322 -1.015 7.814", "Bi 3.711 2.675 8.291", "Bi 6.849 -0.769 7.727", "Bi 10.036 3.520 7.225", "Bi 2.182 -7.712 10.196", "Bi 6.796 -2.401 13.733", "Bi 6.758 -7.904 10.307", "Bi 11.327 -2.401 13.733", "Bi 4.561 -0.446 11.807", "Bi 6.871 4.137 11.431", "Bi 8.837 -0.482 11.812", "Bi 11.410 4.094 11.585", "Bi 4.531 -6.744 13.733", "Bi 9.062 -1.219 17.475", "Bi 9.062 -6.744 13.733", "Bi 13.593 -1.219 17.475", "Bi 6.796 0.803 15.465", "Bi 9.062 5.147 15.465", "Bi 11.327 0.803 15.465", "Bi 13.593 5.147 15.465", "Bi 6.796 -5.563 17.475", "Bi 11.405 0.026 21.061", "Bi 11.327 -5.563 17.475", "Bi 15.967 -0.001 21.065", "Bi 9.048 1.968 19.198", "Bi 11.340 6.274 19.200", "Bi 13.576 1.950 19.191", "Bi 15.871 6.313 19.190", "Bi 9.098 -4.759 21.538", "Bi 13.926 2.093 23.947", "Bi 13.192 -4.435 21.240", "Bi 18.949 1.538 24.539", "Bi 11.036 4.050 23.132", "Bi 13.719 7.752 22.885", "Bi 16.655 3.427 24.006", "Bi 18.233 7.896 22.919"]}}, "notes_on_the_results": {"doubts": ["The narrow slab's relaxation reaches its held middle, whose bonds changed by up to 4.8% and whose forces reach 0.4 eV/Å. So a thicker slab may give a lower work.", "The wider slab's relaxation reaches its held middle, whose bonds changed by up to 8.4% and whose forces reach 0.2 eV/Å. So a thicker slab may give a lower work."]}, "run_times": ["r²SCAN relaxation of the crystal, in VASP (2 atoms): 944 s on 16 vCPUs (AMD EPYC).", "a search of cuts and their faces on the learned potential PET-MAD (10 atoms): 110 s on 16 vCPUs (AMD EPYC).", "r²SCAN relaxation of a slab, in VASP, 4 runs (10 to 20 atoms): 1,768 to 4,478 s each on 16 vCPUs (AMD EPYC).", "r²SCAN relaxation of a slab, from a shake, in VASP (10 atoms): 1,785 s on 16 vCPUs (AMD EPYC).", "r²SCAN single point of a slab, in VASP, 4 runs (10 atoms): 384 to 1,110 s each on 16 vCPUs (AMD EPYC).", "r²SCAN single point of the closed cell, in VASP (10 atoms): 1,168 s on 16 vCPUs (AMD EPYC).", "r²SCAN single point of a partly opened cut, in VASP, 10 runs (10 atoms): 681 to 1,310 s each on 16 vCPUs (AMD EPYC, Intel Xeon).", "PBEsol relaxation of the crystal, in VASP (2 atoms): 343 s on 16 vCPUs (AMD EPYC).", "PBEsol single point of the closed cell, in VASP (10 atoms): 338 s on 16 vCPUs (Intel Xeon).", "PBEsol single point of a slab, in VASP, 2 runs (10 atoms): 446 to 580 s each on 16 vCPUs (AMD EPYC, Intel Xeon).", "PBEsol single point of a partly opened cut, in VASP (10 atoms): 697 s on 16 vCPUs (AMD EPYC).", "RPBE relaxation of the crystal, in VASP (2 atoms): 421 s on 16 vCPUs (AMD EPYC).", "RPBE single point of the closed cell, in VASP (10 atoms): 442 s on 16 vCPUs (AMD EPYC).", "RPBE single point of a slab, in VASP, 2 runs (10 atoms): 431 to 470 s each on 16 vCPUs (AMD EPYC).", "RPBE single point of a partly opened cut, in VASP (10 atoms): 630 s on 16 vCPUs (AMD EPYC).", "r²SCAN+rVV10 single point of the closed cell, in VASP (10 atoms): 1,066 s on 16 vCPUs (AMD EPYC).", "r²SCAN+rVV10 single point of a slab, in VASP, 2 runs (10 atoms): 870 to 1,127 s each on 16 vCPUs (AMD EPYC).", "r²SCAN+rVV10 single point of a partly opened cut, in VASP (10 atoms): 1,054 s on 16 vCPUs (AMD EPYC).", "a search of faces in a wider cell on the learned potential PET-MAD, 3 runs (20 to 40 atoms): 125 to 389 s each on 16 vCPUs (AMD EPYC).", "r²SCAN relaxation of a slab, in VASP, 2 runs (40 atoms): 5,831 to 21,585 s each on 32 vCPUs (AMD EPYC).", "r²SCAN single point of a slab, in VASP, 2 runs (40 atoms): 7,340 to 26,186 s each on 32 vCPUs (AMD EPYC, Intel Xeon).", "PBEsol single point of a slab, in VASP, 2 runs (40 atoms): 5,659 to 12,851 s each on 32 vCPUs (AMD EPYC).", "RPBE single point of a slab, in VASP, 2 runs (40 atoms): 5,258 to 10,179 s each on 32 vCPUs (AMD EPYC, Intel Xeon).", "r²SCAN+rVV10 single point of a slab, in VASP, 2 runs (40 atoms): 11,549 to 14,728 s each on 32 vCPUs (AMD EPYC).", "r²SCAN phonons and stiffness of the unstrained crystal, in VASP (32 atoms): 7,834 s on 32 vCPUs (AMD EPYC)."]}